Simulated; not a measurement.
{"reaction": "GeEt → Ge + Et", "what": "Loss of Et from ethylgermanium as a radical, in the gas", "ligands": {"Et": "ethyl"}, "about": "Each species is calculated as one uncharged molecule in vacuum, in its lowest form found, whatever its form in a real solid, liquid or vapour. Molecules are chosen to fill series, and some have never been made.", "series": ["Loss of Et from MEt as a radical, in the gas", "Loss of X from GeX as a radical, in the gas", "Loss of Et from GeEtₙ as a radical, in the gas"], "method": {"program": "The DFT code, in Gaussian basis sets, with all electrons and scalar relativity (X2C).", "structures": "Shapes, conformers and spins were searched with the learned potential OrbMol-v2. The lowest few of each spin were then relaxed in PBE0-D3(BJ), which also gave the harmonic vibrations. That used x2c-TZVPPall on C and H, and the energies' basis on other atoms.", "energies": "Single points on those structures, each with a search for lower electronic states, in x2c-TZVPPall (quadruple zeta from K on) with added diffuse functions, and with no counterpoise correction. Open shells are unrestricted, and so is a singlet where that lowers it. Each species has the spin that is lowest in ωB97M-V, which is the main method. ωB97M(2) is a double hybrid.", "CCSD(T)": "On restricted Hartree–Fock orbitals, in x2c-TZVPPall, plus MP2's change on going to x2c-QZVPPall with added diffuse functions. Hf to Hg instead have cc-pwCVTZ-PP and cc-pwCVQZ-PP, with core potentials. The valence is correlated, with any shells just under it, and the rest is frozen. It isn't extrapolated to a complete basis.", "thermal_terms": "An ideal gas at 1 bar, of rigid rotors with PBE0-D3(BJ)'s unscaled harmonic vibrations. The entropy of modes under about 100 cm⁻¹ is damped by Grimme's formula. Only one conformer counts, so entropies and free energies of floppy molecules are rough. All the methods share these terms, and the spin–orbit shift.", "charges_and_bond_orders": "Intrinsic charges and spin populations come from the DFT code's own form of intrinsic atomic orbitals, and bond orders are Wiberg–Mayer indices in similar orbitals.", "spin_orbit_coupling": "Only degenerate radicals' first-order lowering is counted, from their PBE0 orbitals, or for a free atom from the DFT code's built-in PBE atom."}, "check_against_measurements": "On 36 measured main-group bond enthalpies (nearly all to H, halogens or alkyls, and none of them to Ga or In), ωB97M-V is off by a mean of 10 kJ/mol (3.1%), and passes the marks that were set beforehand. Its changes between like molecules are 18% off, and 40 of the 40 clear ones have the right sign. The other methods' mean errors are PBE0-D3(BJ) 4.7% on 39, r²SCAN-D4 5.4% on 39, ωB97M(2) 3.3%, CCSD(T) 3.3% on 38. Cases that the two ωB97M functionals were probably fitted to don't count for those.", "check_of_the_search": "Of 139 random reactions that were searched again, with 2.5 times the effort and other random starts, 0 of 263 species and 2 of 32 saddles came out over 4 kJ/mol lower. The largest fall in a barrier was 41 kJ/mol (13%). The reaction enthalpies moved by a mean of 0.1 kJ/mol (0.04%). That leaves out 1 whose repeat hadn't ended.", "products_less_reactants": {"enthalpy_at_298_K_kJ_per_mol": {"ωB97M-V": 227.1, "PBE0-D3(BJ)": 225.3, "r²SCAN-D4": 215.2, "ωB97M(2)": 231.4, "CCSD(T)": 226.0}, "agreement": "The 5 values agree on its sign. They span 16 kJ/mol, or 7% of ωB97M-V's.", "its_parts_kJ_per_mol": {"ωB97M-V electronic energy": 243.1, "spin–orbit shift": -12.1, "PBE0-D3(BJ) zero-point energy": -8.7, "heating to 298 K": 4.9}, "PBE0-D3(BJ)_entropy_at_298_K_J_per_mol_K": 118, "ωB97M-V_Gibbs_energy_at_1_bar_kJ_per_mol": {"298 K": 192, "500 K": 167, "700 K": 142}, "D3(BJ)_dispersion's_part_of_PBE0's_value_kJ_per_mol": 6.4}, "the_broken_bond_in_PBE0-D3(BJ)": {"ligand": "Et", "distances_Å": {"Ge–C": 1.99}, "bond_order": 0.99, "relaxed_force_constant_N_per_m": 207, "ligand's_intrinsic_charge_e": -0.23, "ligand's_Bader_charge_e": -0.42, "electronic_energy_to_part_the_unrelaxed_fragments_kJ_per_mol": 276, "their_relaxation_afterwards_kJ_per_mol": {"the rest": 0, "the ligand": -35}}, "ceilings_on_the_rate": {"method": "A rough ceiling, as no path was searched: the equilibrium constant, times the rate at which the two products would rejoin if every collision of hard spheres 5 Å across did so, and at most kT/h. A barrier to rejoining, a change of spin or the need to line up makes the real rate lower, perhaps by powers of ten. It's the forward rate alone, in the high-pressure limit, so a small molecule at a reactor's pressure can be far slower, and a surface far faster. The rates aren't checked against measurements, and an error of 10 kJ/mol changes one 8-fold at 300 °C. The methods share their entropies, whose error can be tenfold too, and isn't in the spread.", "200 °C": {"log10_of_the_rate_per_s": {"ωB97M-V": -8.9, "PBE0-D3(BJ)": -8.7, "r²SCAN-D4": -7.6, "ωB97M(2)": -9.4, "CCSD(T)": -8.8}, "spread_across_methods_in_powers_of_ten": 1.8, "in_ωB97M-V": {"set_by": "the products' parting", "ΔH_kJ_per_mol": 230, "log10_of_the_prefactor_of_exp(−ΔH/RT)_per_s": 16.4}}, "300 °C": {"log10_of_the_rate_per_s": {"ωB97M-V": -4.5, "PBE0-D3(BJ)": -4.4, "r²SCAN-D4": -3.4, "ωB97M(2)": -4.9, "CCSD(T)": -4.4}, "spread_across_methods_in_powers_of_ten": 1.5, "in_ωB97M-V": {"set_by": "the products' parting", "ΔH_kJ_per_mol": 231, "log10_of_the_prefactor_of_exp(−ΔH/RT)_per_s": 16.5}}, "400 °C": {"log10_of_the_rate_per_s": {"ωB97M-V": -1.4, "PBE0-D3(BJ)": -1.3, "r²SCAN-D4": -0.5, "ωB97M(2)": -1.8, "CCSD(T)": -1.3}, "spread_across_methods_in_powers_of_ten": 1.3, "in_ωB97M-V": {"set_by": "the products' parting", "ΔH_kJ_per_mol": 232, "log10_of_the_prefactor_of_exp(−ΔH/RT)_per_s": 16.5}}}, "species": [{"species": "GeEt", "name": "ethylgermanium", "formula": "C2H5Ge", "spin": "doublet", "⟨S²⟩_in_ωB97M-V": 0.753, "spins_tried": ["doublet", "quartet"], "starts_relaxed": {"by the learned potential": 34, "by DFT, until clearly higher": 6}, "in_PBE0-D3(BJ)": {"bonds_to_the_centre": [{"ligand": "Et", "count": 1, "distances_Å": {"Ge–C": 1.99}, "bond_order": 0.99, "relaxed_force_constant_N_per_m": 207, "ligand's_intrinsic_charge_e": -0.23}], "centre's_charge_e": {"intrinsic": 0.23, "Bader": 0.42}, "centre's_intrinsic_spin_population": 0.99, "dipole_moment_D": 0.91, "highest_filled_level_eV": -4.78, "orbital_gap_eV": 2.13, "zero_point_energy_kJ_per_mol": 164.5, "entropy_at_298_K_J_per_mol_K": 305, "strongest_harmonic_infrared_bands_[cm⁻¹,km/mol]": [[508, 35], [3002, 14], [3031, 64], [3098, 22], [3116, 27]], "atoms_Å": "Ge 0.000 0.000 0.000; C -1.637 2.178 1.288; C -0.851 1.798 0.041; H -2.462 1.484 1.465; H -1.006 2.155 2.178; H -2.064 3.183 1.213; H -0.038 2.512 -0.153; H -1.479 1.847 -0.859"}}, {"species": "Ge", "name": "germanium atom", "formula": "Ge", "spin": "triplet", "⟨S²⟩_in_ωB97M-V": 2.003, "spins_tried": ["singlet", "triplet"], "electronic_energies_of_other_low_spins_over_this_one_kJ_per_mol": {"broken-symmetry singlet (a mixture of spins, with ⟨S²⟩ = 1.01 in ωB97M-V)": {"ωB97M-V": 26.8, "PBE0-D3(BJ)": 28.4, "r²SCAN-D4": 23.5, "ωB97M(2)": 31.8}}, "in_PBE0-D3(BJ)": {"centre's_intrinsic_spin_population": 2.0, "dipole_moment_D": 0.0, "highest_filled_level_eV": -5.38, "orbital_gap_eV": 2.08, "zero_point_energy_kJ_per_mol": 0.0, "entropy_at_298_K_J_per_mol_K": 168, "atoms_Å": "Ge 0.000 0.000 0.000"}}, {"species": "Et", "name": "ethyl radical", "formula": "C2H5", "smiles": "[CH2]C", "spin": "doublet", "⟨S²⟩_in_ωB97M-V": 0.753}], "run_times": ["search over shapes, conformers and spins, with the learned potential OrbMol-v2, 2 runs (7 to 8 atoms): 14 to 26 s each on 4 vCPUs (AMD EPYC, Intel Xeon).", "PBE0-D3(BJ) relaxations and vibrations, in the DFT code, 3 runs (1 to 8 atoms): 18 to 235 s each on 4 vCPUs (AMD EPYC).", "single points in four functionals, with PBE0's charges and bond orders, in the DFT code, 4 runs (1 to 8 atoms): 8 to 90 s each on 4 vCPUs (AMD EPYC).", "CCSD(T) in a triple-zeta basis, and MP2 in a quadruple-zeta one, in the DFT code (8 atoms): 90 s on 8 vCPUs (AMD EPYC).", "CCSD(T) in a triple-zeta basis, and MP2 in a quadruple-zeta one, in the DFT code, 2 runs (1 to 7 atoms): 9 s each on 4 vCPUs (AMD EPYC).", "PBE0-D3(BJ) single points of the two unrelaxed fragments, in the DFT code (1 atoms): 6 s on 4 vCPUs (AMD EPYC)."]}